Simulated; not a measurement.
{"material": "amorphous Si₈₀C₂₀ at 2.241 g/cm³", "family": "covalent amorphous films", "design": {"base": "Si", "second": "C", "second_percent": 20, "third": null, "third_percent": 0, "fourth": null, "fourth_percent": 0, "packing": 93}, "nominal_atomic_percent": {"C": 20.0, "Si": 80.0}, "method": "One cell of this glass, which learned potentials quenched from the melt and DFT then relaxed. One cell's values scatter about the glass's. Springs hindered gas molecules from forming while it was hot, and where there is Si they also hinder any O from bonding to C or H. The density is an input. So fast a quench leaves far more dangling bonds than a real film has, and the composition may really crystallise or unmix. VASP then calculated the cells in r²SCAN+rVV10 at one k-point, without spin. A cell counts as relaxed if no force is over 0.15 eV/Å. A learned potential proposes how the ions follow a strain or a field, and directions in which it slides are pinned. That can leave one cell's modulus a fifth too high. The moduli are Voigt's averages, an upper bound. Neighbours are counted within 0.4 Å of the sum of their covalent radii but not across four-membered rings, and their means are over the atoms other than hydrogen. The mean bond length averages each kind of bond's median, and leaves out bonds to hydrogen. The formation energy is from the elements' crystals and molecules, whose runs had their own cutoff and k-meshes, with no correction. The electrons' responses are plain r²SCAN's. The spectrum is of independent electrons on a finer mesh, with the empty bands raised by HSE06's shift. The index is at 633 nm, from ε∞ in a finite field, with that spectrum's dispersion. A defect's absorption can pull a cell's index below √ε∞.", "check_against_measurements": {"summary": "Against measurements on deposited films, at their measured densities, this method's mean error, and its root-mean-square error in a change, were: Young's modulus 15% high and 31% (9 cases, and 4 with no value); index 31% high and 76% (10 cases, and 7 with no value); dielectric constant κ 4% low and 23% (13 cases, and 1 with no value). Over amorphous materials of all sorts, they were 1% high and 2% for 50 bond lengths, and 1% high and 13% for 53 coordination numbers. The index did no better than predicting no change. No formation energy or thermal conductivity was compared.", "properties": {"Young's modulus": {"bar": "missed, with an error in a change of 31%, against a bar of 22% and 143% for predicting no change", "least_change_taken_as_resolved": "37%"}, "dielectric constant κ": {"bar": "missed, with an error in a change of 23%, against a bar of 15% and 40% for predicting no change", "least_change_taken_as_resolved": "27%"}, "mean bond length": {"bar": "missed, with an error in a change of 2.7% among films, against a bar of 2% and 22% for predicting no change", "least_change_taken_as_resolved": "4%"}, "mean coordination number": {"bar": "missed, with an error in a change of 13% (15% among films), against a bar of 10% and 69% for predicting no change", "least_change_taken_as_resolved": "17%"}}, "failed": {"refractive index": "an error in a change of 76%, against a bar of 3.5% and 18% for predicting no change"}}, "atoms_in_the_cell": {"C": 20, "Si": 80}, "density_g_per_cm3": 2.241, "youngs_modulus_gpa": 118.938, "mean_coordination": 3.88, "mean_bond_length_angstrom": 2.207, "formation_energy_ev_per_atom": 0.303, "pressure_gpa": -5.386, "bulk_modulus_gpa": 63.544, "shear_modulus_gpa": 50.056, "hse06_gap_between_levels_at_gamma_ev": 0.284, "failures": ["It gave no response to a field. Its gap in r²SCAN is under 0.25 eV, which is too narrow for a finite field."], "structure_from_the_learned_potential": {"cubic_cell_side_angstrom": 12.26, "positions_angstrom": {"C": [[12.09, 9.141, 6.783], [2.854, 0.811, 0.849], [0.61, 2.138, 7.863], [0.259, 12.156, 5.874], [0.448, 3.047, 5.234], [2.452, 10.186, 5.253], [11.741, 6.271, 7.699], [12.192, 8.42, 9.997], [9.94, 11.274, 7.583], [0.106, 0.071, 11.817], [1.988, 10.418, 11.374], [7.695, 0.846, 8.495], [2.894, 0.125, 7.435], [10.095, 1.724, 6.451], [10.6, 1.341, 9.586], [9.524, 8.378, 8.313], [2.529, 9.003, 8.27], [10.166, 10.658, 10.627], [0.432, 11.371, 8.863], [2.275, 1.285, 10.193]], "Si": [[6.594, 2.022, 5.383], [3.958, 5.566, 12.248], [4.605, 1.238, 0.025], [5.0, 3.367, 9.05], [6.455, 8.034, 1.463], [9.951, 8.385, 1.081], [11.405, 8.054, 8.255], [11.136, 9.267, 11.398], [9.563, 0.808, 8.058], [1.968, 0.069, 11.583], [11.959, 6.209, 5.799], [8.855, 8.461, 6.471], [1.866, 6.815, 5.116], [2.086, 4.17, 0.285], [3.101, 9.128, 12.166], [0.301, 5.599, 0.845], [10.502, 4.92, 8.257], [3.584, 12.035, 2.335], [0.381, 10.617, 0.263], [11.91, 1.796, 0.179], [8.641, 11.023, 6.192], [1.068, 1.965, 3.776], [4.526, 11.985, 8.055], [5.367, 9.613, 0.018], [8.235, 6.859, 0.458], [4.397, 9.514, 8.223], [10.999, 8.292, 5.372], [4.152, 1.335, 9.962], [2.55, 10.12, 3.45], [8.738, 6.665, 8.825], [11.874, 0.043, 4.072], [6.722, 0.22, 6.993], [1.318, 9.812, 9.601], [1.755, 8.954, 6.407], [9.781, 1.635, 11.278], [1.032, 6.984, 2.737], [5.696, 4.871, 10.879], [4.624, 6.577, 2.046], [1.655, 2.203, 1.475], [9.627, 0.676, 4.846], [7.448, 11.455, 9.668], [9.768, 3.601, 6.296], [1.458, 3.575, 6.976], [7.277, 6.455, 6.995], [5.216, 4.876, 3.682], [3.819, 3.87, 6.888], [11.784, 10.971, 7.194], [7.893, 1.556, 3.403], [3.164, 1.07, 4.232], [7.279, 2.714, 8.849], [8.169, 9.583, 2.057], [11.327, 4.245, 4.612], [7.831, 11.885, 1.702], [2.99, 7.167, 8.626], [5.032, 7.36, 7.237], [0.328, 10.499, 2.647], [6.047, 9.353, 10.05], [7.115, 3.684, 2.391], [2.197, 11.883, 5.855], [11.48, 11.986, 10.175], [1.591, 0.662, 8.562], [2.932, 7.165, 10.971], [2.878, 8.223, 2.117], [8.078, 3.203, 11.254], [1.242, 2.813, 10.808], [8.791, 4.613, 0.985], [5.598, 11.684, 1.102], [0.657, 6.723, 10.7], [4.495, 2.854, 4.868], [10.977, 4.158, 1.959], [7.186, 6.943, 10.576], [11.468, 8.469, 2.998], [11.985, 1.641, 6.333], [11.751, 2.832, 9.189], [9.316, 10.174, 8.992], [1.066, 5.614, 8.444], [6.12, 3.077, 0.295], [7.519, 3.931, 6.681], [8.834, 11.749, 11.605], [4.079, 5.922, 5.636]]}}, "structure_relaxed_by_dft": {"cubic_cell_side_angstrom": 12.26, "positions_angstrom": {"C": [[12.095, 9.155, 6.766], [2.881, 0.786, 0.863], [0.62, 2.15, 7.878], [0.271, 12.145, 5.874], [0.475, 3.027, 5.23], [2.562, 10.18, 5.291], [11.737, 6.271, 7.663], [12.176, 8.419, 9.994], [9.937, 11.272, 7.57], [0.07, 0.108, 11.875], [1.977, 10.436, 11.391], [7.698, 0.841, 8.507], [2.883, 0.143, 7.445], [10.107, 1.71, 6.443], [10.609, 1.352, 9.564], [9.51, 8.388, 8.306], [2.513, 9.004, 8.274], [10.165, 10.682, 10.629], [0.422, 11.374, 8.881], [2.252, 1.283, 10.227]], "Si": [[6.57, 2.002, 5.379], [3.988, 5.616, 12.249], [4.622, 1.208, 0.011], [4.985, 3.364, 9.064], [6.467, 7.973, 1.506], [9.916, 8.387, 1.033], [11.397, 8.069, 8.23], [11.127, 9.277, 11.393], [9.571, 0.802, 8.05], [1.947, 0.077, 11.618], [11.968, 6.206, 5.756], [8.853, 8.46, 6.452], [1.868, 6.814, 5.105], [2.154, 4.195, 0.274], [3.107, 9.155, 12.176], [0.324, 5.587, 0.828], [10.516, 4.907, 8.22], [3.607, 11.999, 2.354], [0.363, 10.631, 0.28], [11.837, 1.864, 0.23], [8.619, 11.024, 6.18], [1.081, 1.944, 3.756], [4.522, 11.994, 8.075], [5.406, 9.582, 0.041], [8.242, 6.828, 0.443], [4.377, 9.541, 8.19], [10.999, 8.303, 5.349], [4.135, 1.332, 9.956], [2.54, 10.127, 3.48], [8.762, 6.664, 8.828], [11.88, 0.04, 4.067], [6.699, 0.219, 6.996], [1.308, 9.814, 9.613], [1.764, 8.967, 6.406], [9.77, 1.667, 11.236], [1.004, 7.004, 2.708], [5.694, 4.873, 10.888], [4.594, 6.59, 2.077], [1.774, 2.235, 1.483], [9.643, 0.666, 4.835], [7.435, 11.461, 9.679], [9.778, 3.585, 6.265], [1.469, 3.567, 6.964], [7.278, 6.43, 7.017], [5.2, 4.85, 3.681], [3.823, 3.865, 6.904], [11.78, 10.976, 7.197], [7.926, 1.566, 3.409], [3.18, 1.061, 4.234], [7.259, 2.696, 8.863], [8.134, 9.596, 2.009], [11.341, 4.218, 4.573], [7.849, 11.924, 1.702], [3.01, 7.179, 8.678], [5.041, 7.361, 7.281], [0.333, 10.507, 2.637], [6.012, 9.349, 10.049], [7.107, 3.697, 2.384], [2.196, 11.873, 5.864], [11.479, 12.007, 10.195], [1.576, 0.657, 8.586], [2.902, 7.188, 11.005], [2.857, 8.252, 2.115], [8.052, 3.19, 11.236], [1.228, 2.816, 10.848], [8.78, 4.585, 0.951], [5.62, 11.664, 1.123], [0.642, 6.731, 10.726], [4.477, 2.843, 4.881], [11.006, 4.017, 1.829], [7.189, 6.925, 10.554], [11.432, 8.503, 2.982], [12.001, 1.627, 6.343], [11.739, 2.842, 9.182], [9.307, 10.19, 8.991], [1.052, 5.621, 8.459], [6.114, 3.039, 0.3], [7.528, 3.903, 6.674], [8.843, 11.786, 11.595], [4.094, 5.919, 5.662]]}}, "run_times": ["melt and quenches on learned NEPs in LAMMPS, and an anneal on PET-MAD-S 1.6, 6 runs (100 atoms): 3,184 to 3,440 s each on 4 vCPUs (AMD EPYC).", "r²SCAN+rVV10 relaxation in VASP, 6 runs (100 atoms): 458 to 1,112 s each on 16 vCPUs (AMD EPYC).", "r²SCAN response to a field in VASP, with no result, 3 runs: 56 to 92 s each on 16 vCPUs (AMD EPYC).", "r²SCAN+rVV10 elastic constants in VASP, 6 runs (100 atoms): 576 to 1,524 s each on 16 vCPUs (AMD EPYC, Intel Xeon).", "HSE06 levels in VASP, 4 runs (100 atoms): 108 to 175 s each on 16 vCPUs (AMD EPYC, Intel Xeon).", "r²SCAN optical spectrum in VASP, 4 runs (100 atoms): 333 to 805 s each on 16 vCPUs (AMD EPYC, Intel Xeon).", "r²SCAN response to a field in VASP (100 atoms): 1,235 s on 16 vCPUs (AMD EPYC).", "r²SCAN+rVV10 force constants in VASP (100 atoms): 326 s on 16 vCPUs (AMD EPYC)."]}